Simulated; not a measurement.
{"formula": "AgAlSeS", "space_group": "Cc", "property": "Seebeck coefficient against doping and temperature", "of": {"carriers": "holes"}, "method": {"name": "Boltzmann equation at a constant relaxation time, on HSE06's bands with spin–orbit coupling, as our own script fitted them to its levels and r²SCAN's", "program": "The DFT code and BoltzTraP2 26.3.1"}, "notes": ["BoltzTraP2 interpolated the bands from 412 k-points that symmetry leaves distinct, and misses further points near the edges by about 1 meV.", "Each mass is that of one parabolic band with as many holes and the same conductivity or Seebeck coefficient.", "The values without an axis are for grains of all orientations side by side. In so low a symmetry the axes are the conductivity's principal ones, which are found anew at each doping and temperature.", "While one sign of carrier conducts, the coefficient depends on how the relaxation time changes with energy, and not on its length. The second set of values has scattering in proportion to the density of states, which in doped crystals missed measurements by more, nearly always falling short, and sometimes had the wrong sign.", "Doping only moves the Fermi level in the static crystal's bands, which is crude at 10²¹ per cm³. Phonon drag and polarons are left out, and whether the crystal can be so doped or so heated isn't calculated.", "The remaining notes are on the crystal's structure and ground state.", "r²SCAN puts Cu's and Ag's filled d levels too high, so such a compound's gap is typically 0.6 to 1.1 eV too narrow, and can close."], "caution": "Some of these results are doubtful; see the notes after them.", "structure": {"cell": {"a": 8.291, "b": 8.303, "c": 6.677, "beta": 127.36}, "sites": [["Ag", "4a", 0, 0.1414, 0], ["Al", "4a", 0.016, 0.3799, 0.5011], ["Se", "4a", 0.1545, 0.1399, 0.747], ["S", "4a", 0.1173, 0.4013, 0.2543]], "relaxed_in": "r²SCAN", "starting_structure": "a calculated one, made by putting other elements into a structure from the Materials Project or the Crystallography Open Database and relaxing it with the learned potential PET-OMat"}, "values": {"net_doping_per_cm3": [1e+18, 1e+19, 1e+20, 1e+21], "seebeck_coefficient_microvolt_per_K": {"300 K": [614, 419, 249, 121], "600 K": [748, 550, 354, 169], "900 K": [789, 591, 393, 198]}, "seebeck_coefficient_with_scattering_by_density_of_states_microvolt_per_K": {"300 K": [462, 267, 96, 25], "600 K": [620, 422, 231, 84], "900 K": [703, 505, 310, 137]}, "seebeck_coefficient_by_axis_microvolt_per_K": {"best conducting": {"300 K": [578, 384, 212, 95], "600 K": [718, 520, 326, 153], "900 K": [774, 576, 379, 190]}, "second": {"300 K": [651, 456, 280, 137], "600 K": [768, 570, 373, 182], "900 K": [802, 603, 405, 207]}, "third": {"300 K": [678, 483, 307, 140], "600 K": [774, 576, 378, 176], "900 K": [796, 598, 399, 196]}}, "conductivity_over_relaxation_time_1e18_per_ohm_m_s": {"300 K": [0.025, 0.24, 2.2, 16], "600 K": [0.015, 0.15, 1.5, 12], "900 K": [0.011, 0.11, 1.1, 9.8]}, "conductivity_over_relaxation_time_by_axis_1e18_per_ohm_m_s": {"best conducting": {"300 K": [0.043, 0.42, 3.6, 20], "600 K": [0.019, 0.19, 1.9, 14], "900 K": [0.013, 0.13, 1.3, 11]}, "second": {"300 K": [0.018, 0.18, 1.7, 15], "600 K": [0.014, 0.14, 1.3, 12], "900 K": [0.011, 0.11, 1.1, 10]}, "third": {"300 K": [0.013, 0.13, 1.3, 13], "600 K": [0.012, 0.12, 1.2, 11], "900 K": [0.0093, 0.093, 0.92, 8.3]}}, "fermi_level_below_the_valence_band_top_eV": {"300 K": [-0.1, -0.04, 0.02, 0.11], "600 K": [-0.31, -0.19, -0.07, 0.07], "900 K": [-0.53, -0.35, -0.17, 0.02]}, "conductivity_mass_in_electron_masses": {"300 K": [1.1, 1.2, 1.3, 1.7], "600 K": [1.9, 1.9, 1.9, 2.3], "900 K": [2.6, 2.6, 2.6, 2.9]}, "seebeck_mass_in_electron_masses": {"300 K": [2.5, 2.6, 3.1, 4.5], "600 K": [3.6, 3.6, 3.6, 3.7], "900 K": [3.3, 3.3, 3.3, 3.1]}, "highest_power_factor_over_relaxation_time_1e10_W_per_m_K2_s": {"300 K": 24, "600 K": 36, "900 K": 38}, "doping_at_that_power_factor_per_cm3": {"300 K": 9e+20, "600 K": 9e+20, "900 K": 1e+21}, "seebeck_coefficient_at_that_power_factor_microvolt_per_K": {"300 K": 129, "600 K": 178, "900 K": 198}, "gap_of_these_bands_eV": 2.67}, "ground_state": {"method": "r²SCAN", "program": "dft", "energy_above_hull_meV_per_atom": 4, "magnetic_order": "none"}, "notes_on_the_results": {"notes": ["The bands are r²SCAN's, corrected by a fit to HSE06's own levels at 46 k-points. Near the edges the fit misses a point that is left out of it by about 2 meV, on average.", "The bands have a gap of 2.67 eV, against a gap of 2.10 eV in r²SCAN with spin–orbit coupling.", "Within 0.3 eV of their top, the valence bands have maxima at Γ (one valley), at a point near k = (0.58, 0.58, −0.28) (4 valleys, with one spin, 0.06 eV lower), at a point near k = (0.6, 0.57, −0.28) (4 valleys, with one spin, 0.10 eV lower) and at the zone-boundary point k = (0, 1, 0) (one valley, 0.22 eV lower). Here k is in the reciprocal axes of the conventional cell. Valleys with a barrier of under 15 meV between them count as one. Where the coupling parts the spins, a valley that is named for a point may lie beside it.", "The highest power factor is sought among the dopings of 10¹⁷ to 10²¹ per cm³ that give the coefficient the carriers' own sign, and leave the Fermi level within 0.5 eV of the gap. At 900 K it is still rising at one of those limits."], "on_the_method": {"known_error": "In our only tests with gaps over 1 eV in r²SCAN, on three oxides and TiCoSb, whose gaps reach 2.2 eV, it fell short of all 14 measured coefficients, typically by a third."}}, "run_times": {"this_property": ["r²SCAN+SOC single point with band energies, 7 runs (8 atoms, 60 k-points): from 11 s (bands at 10 k-points) to 35 s (bands at 72 k-points) on 16 vCPUs (AMD EPYC), summing to 2.6 min.", "Gaussian-process model of a hybrid's correction to the bands, 3 runs: 2 to 3 s each on 4 vCPUs (AMD EPYC), summing to 8 s.", "HSE06+SOC single point with band energies, 2 runs (8 atoms, 3×3×3 k-mesh, light settings): 1.9 min (bands at 16 k-points) and 2.7 min (bands at 20 k-points) on 16 vCPUs (AMD EPYC).", "BoltzTraP2, band interpolation and Boltzmann transport (8 atoms, 12 bands, 412 irreducible k-points): 6 s on 4 vCPUs (AMD EPYC).", "BoltzTraP2, band interpolation and search for valleys (8 atoms, 12 bands, 412 irreducible k-points): 3 s on 4 vCPUs (AMD EPYC).", "Together these used 1.9 vCPU-hours."]}}